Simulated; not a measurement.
{"formula": "Sr6Ru3O14", "space_group": "P3", "property": "band gap and magnetic moments under pressure", "method": {"name": "r²SCAN, from cells of slightly less and more volume with the shape and atoms relaxed, at 0 K", "program": "dft", "known_error": "In our tests of r²SCAN on nine mostly stiff crystals without moments, the gap's dE/d ln V was on average 1.0 eV from the measured one and its dE/dP 7 meV per GPa, though a soft crystal's error per GPa can be many times that, and those tests say nothing of a magnet's slopes."}, "notes": ["The remaining notes are on the crystal's structure and ground state.", "r²SCAN can choose the wrong magnetic order, or give one to a crystal that really has none."], "caution": "The crystal's structure or ground state is in some doubt; see the notes after the results.", "structure": {"cell": {"a": 8.83, "c": 5.289}, "sites": [["Sr", "3d", 0.0058, 0.4467, 0], ["Sr", "3d", 0.2982, 0.2111, 0.4626], ["Ru", "1a", 0, 0, 0.0145], ["Ru", "1b", "1/3", "2/3", 0.5598], ["Ru", "1c", "2/3", "1/3", 0.6524], ["O", "1a", 0, 0, 0.6785], ["O", "1b", "1/3", "2/3", 0.224], ["O", "3d", 0.0636, 0.2077, 0.1753], ["O", "3d", 0.2004, 0.743, 0.7002], ["O", "3d", 0.4549, 0.2598, 0.8645], ["O", "3d", 0.5258, 0.1204, 0.4465]], "relaxed_in": "r²SCAN", "starting_structure": "a calculated one from the Alexandria database"}, "values": {"gap_slope_with_pressure_meV_per_GPa": null, "gap_slope_with_log_volume_eV": null, "least_direct_gap_slope_with_log_volume_eV": null, "log_moment_slope_with_log_volume": 0.11, "hydrostatic_bulk_modulus_GPa": 52.0}, "ground_state": {"method": "r²SCAN", "program": "dft", "energy_above_hull_meV_per_atom": 99, "band_gap_eV": 0.06, "magnetic_order": "ferrimagnetic", "kind_of_order_is_decided_in_this_method": false}, "notes_on_the_results": {"notes": ["With 1% less and more volume (steps of 0.01 in ln V), and the shape and atoms relaxed, in the same magnetic order, the pressure changes by +0.53 and −0.51 GPa, which is a bulk modulus of 52.0 GPa. Each 1% of volume changes a by 0.11% and c by 0.77%.", "The r²SCAN gap falls under 0.05 eV, which counts as none, when squeezed, so no slope is given. From the squeezed cell to the stretched one, the conduction bands begin 0.037, 0.051 and 0.067 eV above the top of the valence bands.", "The integral of the spin density's size, which is 0.27 μB per atom, changes by −0.10% when squeezed and by +0.11% when stretched, so d ln m/d ln V is 0.11.", "The remaining notes are on the crystal's structure and ground state.", "The magnetic order is undecided, since the lowest states are too close to rank with confidence.", "A distortion to a lower symmetry strains the crystal by up to 0.4% and shifts atoms by up to 0.08 Å, which is averaged out in the structure that is given.", "Without a U, the gap in r²SCAN of a compound with moments on an open d shell can be several times too narrow.", "The ground state leaves out spin–orbit coupling, which is strong on Ru, and can change or remove the moments, and with them the order and any gap."]}, "run_times": {"this_property": ["r²SCAN relaxation in a fixed cell, 11 runs (46 atoms, 150 k-points, spin-polarised): from 39 min (4 steps) to 4.9 h (16 steps) on 16 vCPUs (AMD EPYC), summing to 25 h.", "r²SCAN single point, 3 runs (23 atoms, 288 k-points, spin-polarised): 2.2 to 2.7 min each on 16 vCPUs (AMD EPYC), summing to 7.2 min.", "r²SCAN single point with band energies, 3 runs (23 atoms, 288 k-points, bands at 374 k-points, spin-polarised): 3.9 to 4.3 min each on 16 vCPUs (AMD EPYC), summing to 12 min.", "Together these used 406 vCPU-hours."]}}